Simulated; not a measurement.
{"formula": "Ni3CuGe", "space_group": "Cmcm", "property": "electric field gradients and quadrupole couplings", "method": {"name": "r²SCAN", "program": "our DFT code", "known_error": "In our tests on 74 crystals, 83 quadrupole couplings of various elements lay typically 10% from the measured ones, and within 25% four times in five, though small ones can be far off."}, "notes": ["The gradients are for atoms at rest. Vzz is the tensor's principal value of largest size. A coupling is the size of eQVzz/h, for the isotope's tabulated quadrupole moment Q (Stone, IAEA, INDC(NDS)-0833, 2021). A site's number counts its element's sites in the structure's order."], "caution": "Some of these results are doubtful; see the notes after them.", "structure": {"cell": {"a": 3.662, "b": 16.573, "c": 3.674}, "sites": [["Ni", "4c", 0, 0.05, 0.25], ["Ni", "4c", 0, 0.2503, 0.25], ["Ni", "4c", 0, 0.4501, 0.25], ["Cu", "4c", 0, 0.648, 0.25], ["Ge", "4c", 0, 0.8509, 0.25]], "relaxed_in": "r²SCAN", "starting_structure": "a calculated one from the Alexandria database"}, "values": {"sites": {"Ni1": {"Vzz_1e21_V_per_m2": -2.89, "asymmetry": 0.13, "isotope": "61Ni", "quadrupole_coupling_size_MHz": 11.3, "highest_NQR_line_MHz": 5.67}, "Ni2": {"Vzz_1e21_V_per_m2": 2.51, "asymmetry": 0.04, "isotope": "61Ni", "quadrupole_coupling_size_MHz": 9.83, "highest_NQR_line_MHz": 4.92}, "Ni3": {"Vzz_1e21_V_per_m2": -2.7, "asymmetry": 0.14, "isotope": "61Ni", "quadrupole_coupling_size_MHz": 10.6, "highest_NQR_line_MHz": 5.31}, "Cu": {"Vzz_1e21_V_per_m2": -3.25, "asymmetry": 0.11, "Vzz_axis": "along b", "isotope": "63Cu", "quadrupole_coupling_size_MHz": 17.3, "highest_NQR_line_MHz": 8.65}, "Ge": {"Vzz_1e21_V_per_m2": -2.28, "asymmetry": 0.33, "isotope": "73Ge", "quadrupole_coupling_size_MHz": 10.8, "highest_NQR_line_MHz": 1.79}}}, "ground_state": {"method": "r²SCAN", "program": "our DFT code", "energy_above_hull_meV_per_atom": 73, "magnetic_order": "none"}, "notes_on_the_results": {"notes": ["By Löwdin's projections, Cu's d orbitals hold 9.73 electrons, and dxy + dx²−y² − (dxz + dyz)/2 − dz² is −0.03, with z along the axis of Vzz. These counts move charge from anions to cations, so they compare only between sites with like neighbours, and to about 0.03 electron. A positive imbalance makes Vzz more positive, but uneven p orbitals, which aren't counted, often outweigh it.", "The gradient at Ni1, Ni2 and Ni3 is less sure than the known error says. In our repeats of gradients over 0.3 × 10²¹ V/m² that passed our other checks, our DFT code's and VASP's sizes differed by over a quarter at 17 of 48 sites of Ni and 12 of 44 of Ir, against 4% of all others.", "At Ni1, Ni2, Ni3 and Ge, a coarser mesh of k-points may change the gradient by up to a quarter, or by 0.04 × 10²¹ V/m² where it is small."]}, "run_times": {"this_property": ["Our DFT code, r²SCAN single point with electric field gradients, 2 runs (10 atoms): 41 s (1,760 k-points) and 61 s (3,500 k-points) on 16 vCPUs (Intel Xeon).", "Our DFT code, r²SCAN single point (10 atoms, 800 k-points): 1.8 min on 4 vCPUs (Intel Xeon).", "Together these used 34 vCPU-minutes."]}}